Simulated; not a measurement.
{"reaction": "MoOBr3 + NH3 → MoOBr2(NH2) + HBr", "what": "Exchange of Br in tribromooxomolybdenum with NH3, in the gas", "ligands": {"NH2": "amido"}, "about": "Each species is calculated as one uncharged molecule in vacuum, in its lowest form found, whatever its form in a real solid, liquid or vapour. Molecules are chosen to fill series, and some have never been made.", "series": ["Exchange of X in Mo(O)X3 with NH3, in the gas", "Exchange of Br in MoOBr3 with a co-reactant, in the gas"], "method": {"program": "The DFT code, in Gaussian basis sets, with all electrons and scalar relativity (X2C).", "structures": "Shapes, conformers and spins were searched with the learned potential OrbMol-v2. The lowest few of each spin were then relaxed in PBE0-D3(BJ), which also gave the harmonic vibrations. That used x2c-TZVPPall on C and H, and the energies' basis on other atoms.", "energies": "Single points on those structures, each with a search for lower electronic states, in x2c-TZVPPall (quadruple zeta from K on) with added diffuse functions, and with no counterpoise correction. Open shells are unrestricted, and so is a singlet where that lowers it. Each species has the spin that is lowest in ωB97M-V, which is the main method. ωB97M(2) is a double hybrid. Its second-order term can fail badly for a partly filled d shell, above all in the first row.", "CCSD(T)": "On restricted Hartree–Fock orbitals, in x2c-TZVPPall, plus MP2's change on going to x2c-QZVPPall with added diffuse functions. Hf to Hg instead have cc-pwCVTZ-PP and cc-pwCVQZ-PP, with core potentials. The valence is correlated, with any shells just under it, and the rest is frozen. It isn't extrapolated to a complete basis.", "thermal_terms": "An ideal gas at 1 bar, of rigid rotors with PBE0-D3(BJ)'s unscaled harmonic vibrations. The entropy of modes under about 100 cm⁻¹ is damped by Grimme's formula. Only one conformer counts, so entropies and free energies of floppy molecules are rough. All the methods share these terms, and the spin–orbit shift.", "charges_and_bond_orders": "Intrinsic charges and spin populations come from the DFT code's own form of intrinsic atomic orbitals, and bond orders are Wiberg–Mayer indices in similar orbitals.", "spin_orbit_coupling": "Its shift is that of self-consistent two-component PBE0, in a triple-zeta basis with spin–orbit core potentials on heavy atoms. A light degenerate radical has its first-order lowering instead, and a free F, Cl or Br atom has its hydride's shift plus that lowering (an atom's from the DFT code's built-in PBE atom)."}, "check_against_measurements": "This reaction counts as unchecked, as the check had too few cases like it. On 30 measured exchange enthalpies (nearly all the mean, per ligand, of replacing all of a centre's halides, methyls or hydrides with HF or water), ωB97M-V is off by a mean of 5 kJ/mol (11%), and passes the marks that were set beforehand.", "check_of_the_search": "Of 139 random reactions that were searched again, with 2.5 times the effort and other random starts, 0 of 263 species and 2 of 32 saddles came out over 4 kJ/mol lower. The largest fall in a barrier was 41 kJ/mol (13%). The reaction enthalpies moved by a mean of 0.1 kJ/mol (0.04%). That leaves out 1 whose repeat hadn't ended.", "products_less_reactants": {"enthalpy_at_298_K_kJ_per_mol": {"ωB97M-V": 38.8, "PBE0-D3(BJ)": 46.4, "r²SCAN-D4": 48.4, "ωB97M(2)": 50.2, "CCSD(T)": 43.1}, "agreement": "The 5 values agree on its sign. They span 11 kJ/mol, or 29% of ωB97M-V's.", "its_parts_kJ_per_mol": {"ωB97M-V electronic energy": 49.4, "spin–orbit shift": 0.4, "PBE0-D3(BJ) zero-point energy": -9.7, "heating to 298 K": -1.3}, "PBE0-D3(BJ)_entropy_at_298_K_J_per_mol_K": -6, "ωB97M-V_Gibbs_energy_at_1_bar_kJ_per_mol": {"298 K": 41, "500 K": 40, "700 K": 39}, "D3(BJ)_dispersion's_part_of_PBE0's_value_kJ_per_mol": 1.4}, "barrier": {"path": "One step, in the reactant's spin, in which one molecule of the co-reactant binds to the centre, and passes a hydrogen to the leaving ligand's donor atom. No other mechanism was searched, and one may be faster. Any complex of the two reactants isn't calculated here. Where a Lewis acid meets a base such as NH3 or H2O, the barrier from their complex can be higher by 100 kJ/mol or more.", "search": "It's the lowest found in 16 tries with the learned potential OrbMol-v2, refined in PBE0-D3(BJ). It was followed downhill to both sides in PBE0-D3(BJ) too.", "check_against_measurements": "This kind of step is unchecked, as the check had no such case. A check on 9 measured activation energies (of β-hydride elimination from alkyls of B, Al and Ga, and of the decay of SiH4, Si2H6 and GeH4) missed its marks, as only 5 gave a saddle in PBE0. With ωB97M-V added for such saddles, 9 of the same cases give one, and ωB97M-V is off by a mean of 10 kJ/mol (6.3%), and most on Si2H6, whose saddle lies under its products. Its changes between like molecules are 83% off, and too few are clear for a verdict.", "from_the_separate_reactants_to_the_saddle_without_tunnelling": {"enthalpy_at_298_K_kJ_per_mol": {"ωB97M-V": 47.1, "PBE0-D3(BJ)": 46.7, "r²SCAN-D4": 48.1, "ωB97M(2)": 54.3, "CCSD(T)": 47.9}, "agreement": "The 5 values agree on its sign. They span 8 kJ/mol, or 16% of ωB97M-V's.", "its_parts_kJ_per_mol": {"ωB97M-V electronic energy": 57.2, "spin–orbit shift": 0.4, "PBE0-D3(BJ) zero-point energy": -6.1, "heating to 298 K": -4.4}, "PBE0-D3(BJ)_entropy_at_298_K_J_per_mol_K": -153, "ωB97M-V_Gibbs_energy_at_1_bar_kJ_per_mol": {"298 K": 93, "500 K": 124, "700 K": 154}, "D3(BJ)_dispersion's_part_of_PBE0's_value_kJ_per_mol": -11.5}, "saddle_in_PBE0-D3(BJ)": {"imaginary_wavenumber_cm⁻¹": 274, "breaking": [{"bond": "N–H", "length_Å": 1.835, "order": 0.13}, {"bond": "Mo–Br", "length_Å": 2.972, "order": 0.21}], "forming": [{"bond": "Br–H", "length_Å": 1.473, "order": 0.8}, {"bond": "Mo–N", "length_Å": 1.991, "order": 0.84}], "moving_hydrogen's_intrinsic_charge_e": 0.19, "centre's_intrinsic_charge_e": 1.32, "atoms_Å": "Mo 0.000 0.000 0.000; O 0.651 -1.100 -1.033; Br -2.300 0.155 -0.744; Br 0.550 2.336 -0.381; Br 2.458 -0.058 1.670; N -0.529 -0.618 1.817; H 1.145 -0.076 2.338; H -1.480 -0.449 2.122; H -0.256 -1.549 2.110"}}, "rates": {"method": "Transition-state theory for this one path, with no tunnelling or recrossing, for a free precursor molecule in 100 Pa of the co-reactant. It's capped where the step or its reverse would outrun the collisions of hard spheres 5 Å across. Where the two bind by over about 90 kJ/mol, most of the precursor can be held as their complex, and reacts more slowly than this. It's the forward rate alone, in the high-pressure limit, so a small molecule at a reactor's pressure can be far slower, and a surface far faster. The rates aren't checked against measurements, and an error of 10 kJ/mol changes one 8-fold at 300 °C. The methods share their entropies, whose error can be tenfold too, and isn't in the spread.", "200 °C": {"log10_of_the_rate_per_s": {"ωB97M-V": -3.2, "PBE0-D3(BJ)": -3.2, "r²SCAN-D4": -3.3, "ωB97M(2)": -4.0, "CCSD(T)": -3.3}, "spread_across_methods_in_powers_of_ten": 0.8, "in_ωB97M-V": {"set_by": "the saddle", "ΔH_kJ_per_mol": 48, "log10_of_the_prefactor_of_exp(−ΔH/RT)_per_s": 2.1}}, "300 °C": {"log10_of_the_rate_per_s": {"ωB97M-V": -2.2, "PBE0-D3(BJ)": -2.2, "r²SCAN-D4": -2.3, "ωB97M(2)": -2.9, "CCSD(T)": -2.3}, "spread_across_methods_in_powers_of_ten": 0.7, "in_ωB97M-V": {"set_by": "the saddle", "ΔH_kJ_per_mol": 49, "log10_of_the_prefactor_of_exp(−ΔH/RT)_per_s": 2.3}}, "400 °C": {"log10_of_the_rate_per_s": {"ωB97M-V": -1.5, "PBE0-D3(BJ)": -1.5, "r²SCAN-D4": -1.6, "ωB97M(2)": -2.1, "CCSD(T)": -1.6}, "spread_across_methods_in_powers_of_ten": 0.6, "in_ωB97M-V": {"set_by": "the saddle", "ΔH_kJ_per_mol": 51, "log10_of_the_prefactor_of_exp(−ΔH/RT)_per_s": 2.4}}}, "species": [{"species": "MoOBr3", "name": "tribromooxomolybdenum", "formula": "Br3MoO", "spin": "doublet", "⟨S²⟩_in_ωB97M-V": 0.756, "starts_relaxed": {"by the learned potential": 16, "by DFT, until clearly higher": 5}, "in_PBE0-D3(BJ)": {"bonds_to_the_centre": [{"ligand": "O", "count": 1, "distances_Å": {"Mo–O": 1.641}, "bond_order": 2.02, "relaxed_force_constant_N_per_m": 911, "ligand's_intrinsic_charge_e": -0.4}, {"ligand": "Br", "count": 3, "distances_Å": {"Mo–Br": 2.392}, "bond_order": 0.94, "relaxed_force_constant_N_per_m": 227, "ligand's_intrinsic_charge_e": -0.29}], "angles_degrees": {"Br–Mo–Br": [103, 115], "Br–Mo–O": [104, 115]}, "centre's_charge_e": {"intrinsic": 1.23, "Bader": 1.99}, "centre's_intrinsic_spin_population": 0.85, "dipole_moment_D": 0.83, "highest_filled_level_eV": -7.02, "orbital_gap_eV": 2.8, "zero_point_energy_kJ_per_mol": 15.1, "entropy_at_298_K_J_per_mol_K": 403, "strongest_harmonic_infrared_bands_[cm⁻¹,km/mol]": [[135, 6], [206, 1], [269, 5], [323, 139], [1072, 164]], "atoms_Å": "Mo 0.000 0.000 0.000; O 0.386 -1.407 -0.751; Br -2.345 0.387 0.268; Br 0.644 1.693 -1.561; Br 1.335 0.512 1.918"}}, {"species": "NH3", "name": "ammonia", "formula": "H3N", "smiles": "N", "spin": "singlet"}, {"species": "MoOBr2(NH2)", "name": "amidodibromooxomolybdenum", "formula": "H2Br2MoNO", "spin": "doublet", "⟨S²⟩_in_ωB97M-V": 0.756, "starts_relaxed": {"by the learned potential": 24, "by DFT, until clearly higher": 5}, "in_PBE0-D3(BJ)": {"bonds_to_the_centre": [{"ligand": "O", "count": 1, "distances_Å": {"Mo–O": 1.653}, "bond_order": 1.97, "relaxed_force_constant_N_per_m": 877, "ligand's_intrinsic_charge_e": -0.47}, {"ligand": "Br", "count": 2, "distances_Å": {"Mo–Br": 2.416}, "bond_order": 0.89, "relaxed_force_constant_N_per_m": 214, "ligand's_intrinsic_charge_e": -0.34}, {"ligand": "NH2", "count": 1, "distances_Å": {"Mo–N": 1.906}, "bond_order": 1.12, "relaxed_force_constant_N_per_m": 397, "ligand's_intrinsic_charge_e": -0.19}], "angles_degrees": {"Br–Mo–Br": [101], "Br–Mo–N": [109], "Br–Mo–O": [109], "N–Mo–O": [118]}, "centre's_charge_e": {"intrinsic": 1.33, "Bader": 2.1}, "centre's_intrinsic_spin_population": 0.87, "dipole_moment_D": 4.14, "highest_filled_level_eV": -6.43, "orbital_gap_eV": 3.44, "zero_point_energy_kJ_per_mol": 80.2, "entropy_at_298_K_J_per_mol_K": 391, "strongest_harmonic_infrared_bands_[cm⁻¹,km/mol]": [[585, 142], [715, 85], [1052, 190], [3537, 99], [3645, 53]], "atoms_Å": "Mo 0.000 0.000 0.000; O 0.122 -1.054 -1.267; Br -2.302 0.687 0.257; Br 1.059 2.090 -0.588; N 0.663 -0.571 1.694; H 0.649 -0.028 2.549; H 1.079 -1.479 1.850"}}, {"species": "HBr", "name": "hydrogen bromide", "formula": "HBr", "smiles": "Br", "spin": "singlet"}], "run_times": ["search over shapes, conformers and spins, with the learned potential OrbMol-v2, 4 runs (2 to 7 atoms): 10 to 36 s each on 4 vCPUs (AMD EPYC).", "PBE0-D3(BJ) relaxations and vibrations, in the DFT code, 4 runs (2 to 7 atoms): 6 to 3,695 s each on 4 vCPUs (AMD EPYC).", "single points in four functionals, with PBE0's charges and bond orders, in the DFT code, 4 runs (2 to 7 atoms): 10 to 218 s each on 4 vCPUs (AMD EPYC).", "PBE0 single points without and with spin–orbit coupling, in the DFT code, 5 runs (2 to 9 atoms): 3 to 174 s each on 4 vCPUs (AMD EPYC).", "CCSD(T) in a triple-zeta basis, and MP2 in a quadruple-zeta one, in the DFT code, 2 runs (5 to 7 atoms): 358 to 678 s each on 16 vCPUs (AMD EPYC).", "CCSD(T) in a triple-zeta basis, and MP2 in a quadruple-zeta one, in the DFT code, 2 runs (2 to 4 atoms): 3 s each on 4 vCPUs (AMD EPYC).", "search for the saddle point, with the learned potential OrbMol-v2 (9 atoms): 71 s on 4 vCPUs (AMD EPYC).", "PBE0-D3(BJ) saddle search and vibrations, in the DFT code (9 atoms): 1,459 s on 8 vCPUs (AMD EPYC).", "single points in four functionals, with PBE0's charges and bond orders, in the DFT code (9 atoms): 136 s on 8 vCPUs (AMD EPYC).", "CCSD(T) in a triple-zeta basis, and MP2 in a quadruple-zeta one, in the DFT code, in which at least one calculation stopped for want of memory (9 atoms): 325 s on 16 vCPUs (AMD EPYC).", "CCSD(T) in a triple-zeta basis, and MP2 in a quadruple-zeta one, in the DFT code (9 atoms): 879 s on 32 vCPUs (AMD EPYC)."]}